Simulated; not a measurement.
{"material": "YIr₂ on 4H-SiC(0001)", "family": "contacts to silicon carbide", "design": {"semiconductor": "4H-SiC", "face": "(0001)", "contact": "YIr2"}, "name": "YIr₂ on 4H-SiC(0001)", "semiconductor": "4H-SiC", "semiconductor_face": "(0001)", "contact": "YIr2", "contact_structure": "relaxed from COD 2310885", "contact_space_group": "Fd-3m", "spin": "none, so any magnetic order is left out", "terminating_element": null, "segregated_element": null, "method": "Periodic cells of alternating semiconductor and contact, each with two interfaces and its own orientation of the contact, which takes the strain. The learned potential PET-MAD chose each cell's endings and arrangement. Our DFT code then relaxed all but the semiconductor's middle in r²SCAN (PAW, 480 eV). A barrier joins r²SCAN's Fermi level to the bulk's HSE06 band edges through the electrostatic potential in that middle, with spin–orbit coupling in the valence edge. It is the named face's, and the interface energy is the mean of that face's and the opposite one's. The interface energy is against the bulk semiconductor and the strained contact, whose strain energy is the learned potential's, at the chemical potentials given, which are in the middle of any range that is left free, and against the pure element for any added atoms. That with no reservoir has each cell at the potentials that favour it least, of those that the two crystals allow. A relaxation has settled once its forces are under 0.12 eV/Å and the next step promises under 0.03 eV, or once they are under 0.35 eV/Å and two steps have gained under 0.03 eV.", "check_against_measurements": {"summary": "This method failed its comparison with measurements on such contacts. Against 8 published barriers of cleanly laid or reacted contacts on bare 6H-SiC, it was 0.39 eV off (root mean square), and 0.18 eV too high on average. Seven more, on oxygen-covered 3C-SiC, were 0.71 eV too low. Over all 15, the difference between two contacts was 0.51 eV off, which is worse than the 0.41 eV of predicting none, and had the right sign in only 12 of 23 pairs that differ by 0.2 eV or more. Most compounds, and interface energies, are unchecked. The calculated gaps are 0.11 to 0.14 eV under the measured ones in Hara's thesis (Kyoto University). So these values are this method's, and aren't known to be a real contact's.", "properties": {}}, "notes": ["on this polar face the barrier is rough, as the potential's slope in the semiconductor's middle is followed in a straight line to the face", "every interface is clean and at 0 K; the search lets the outer 3 to 4 Å of each crystal mix, which for a reactive metal can take up most or all of the contact, as that may be only 11 Å thick", "the search is short and can miss the lowest arrangement, and the barriers have no image lowering or band bending", "the k-mesh is shifted to leave out the zone's centre, so states at a band's very edge aren't sampled; a negative barrier means that the Fermi level lies in the band, and its size is rough", "VASP supplied the band edges' small steps from the k-mesh to the true extrema, and the spin–orbit shift", "the search could add or remove outer atoms, so the element that meets the contact needn't be the one that usually ends this face"], "caution": "Some of these results are doubtful; see the notes after them.", "electron_barrier_eV": 0.32, "hole_barrier_eV": 2.82, "hse06_band_gap_eV": 3.14, "interface_energy_J_per_m2": 1.82, "interface_energy_with_no_reservoir_J_per_m2": 2.16, "values_are": "means over the cells", "cells_without_a_result": 0, "barrier_standard_error_eV": 0.27, "barrier_standard_error_is": "from the 0.27 eV by which such a contact's cells usually scatter", "chemical_potentials_against_the_elements_eV": {"Si": -0.36, "C": -0.36, "Y": -1.33, "Ir": -0.66}, "cells": [{"contact_face": "(111)", "contact_strains_percent": [-0.1, -0.1], "area_angstrom2": 24.6, "formula": "C24Ir16Si27Y8", "electron_barrier_eV": 0.32, "hole_barrier_eV": 2.82, "interface_energy_J_per_m2": 1.82, "rough_electron_barrier_at_the_opposite_face_eV": 2.41, "k_mesh": [6, 6, 1], "largest_force_eV_per_angstrom": 0.109, "relaxation_settled": true, "thickest_mixed_layer_angstrom": 2.9, "contact_atoms": 24, "contact_atoms_over_3.6_angstrom_from_the_semiconductors": 13, "structure_from_the_learned_potential": {"lattice_angstrom": [[0.0, 5.327, 0.0], [-4.614, -2.664, 0.0], [1.644, 3.249, 39.262]], "species": ["Y", "Ir", "Si", "Y", "Ir", "Ir", "Y", "Si", "Si", "C", "C", "C", "Si", "Si", "Si", "C", "C", "C", "Si", "Si", "Si", "C", "C", "C", "Si", "Si", "Si", "C", "C", "C", "Si", "Si", "Si", "C", "C", "C", "Si", "Si", "Si", "C", "C", "C", "Si", "Si", "Si", "C", "C", "C", "Si", "Si", "Si", "C", "C", "C", "Si", "Si", "Si", "Ir", "Ir", "Y", "Ir", "Ir", "Ir", "Y", "Ir", "Y", "Ir", "Ir", "Ir", "Y", "Ir", "Y", "Ir", "Ir", "Ir"], "cartesian_positions_angstrom": [[-4.759, -0.654, -15.798], [-2.605, 0.88, -13.567], [-3.679, 2.992, -13.206], [-0.816, 3.107, -12.678], [-3.086, -0.818, -11.426], [-0.86, 0.468, -11.43], [-3.125, 1.831, -10.255], [-1.44, 4.241, -9.751], [-0.129, 1.971, -9.763], [-1.534, 4.434, -7.868], [-4.614, -0.89, -7.876], [-3.077, 1.771, -7.834], [-1.563, 0.899, -7.257], [-3.078, 3.521, -7.255], [-4.585, 0.9, -7.237], [-1.531, 0.885, -5.346], [-3.076, -1.766, -5.348], [-4.62, 0.885, -5.337], [-4.614, -0.888, -4.724], [-1.539, 4.44, -4.725], [-3.076, 1.778, -4.732], [-4.614, -0.888, -2.836], [-1.538, 4.44, -2.836], [-3.076, 1.776, -2.836], [-3.076, 0.0, -2.205], [0.0, 0.0, -2.205], [-1.538, 2.664, -2.205], [-3.076, 0.0, -0.312], [0.0, 0.0, -0.312], [-1.538, 2.664, -0.312], [-4.614, -0.888, 0.312], [-1.538, 4.44, 0.312], [-3.076, 1.776, 0.312], [-4.614, -0.888, 2.199], [-1.538, 4.44, 2.199], [-3.076, 1.776, 2.199], [-1.538, 0.888, 2.83], [-3.076, -1.776, 2.83], [-4.614, 0.888, 2.83], [-1.539, 0.888, 4.736], [-3.072, -1.774, 4.737], [-4.613, 0.888, 4.736], [-4.612, -0.892, 5.343], [-1.534, 4.441, 5.35], [-3.077, 1.778, 5.344], [-3.082, 1.779, 7.252], [-1.535, 4.444, 7.26], [-4.614, -0.89, 7.25], [-3.078, 0.002, 7.853], [-1.539, 2.664, 7.852], [-4.613, 2.667, 7.886], [-1.539, 2.669, 9.737], [-3.077, 0.005, 9.738], [-4.615, 2.667, 9.854], [-1.555, 4.437, 10.399], [-3.062, 1.769, 10.398], [-4.612, -0.864, 10.401], [-1.546, 2.666, 12.073], [-3.069, -0.002, 12.082], [-4.615, 2.669, 12.813], [-2.292, 4.007, 14.396], [-0.006, 2.652, 14.41], [-2.316, 1.347, 14.4], [-4.602, 2.661, 16.053], [-3.068, 0.009, 16.602], [-1.524, 2.662, 17.118], [-1.519, -0.008, 18.759], [-3.839, -1.349, 18.786], [-3.841, 1.317, 18.845], [-1.532, 2.609, 20.311], [-4.678, 2.597, 21.007], [-3.131, -0.107, 21.554], [-3.368, 5.278, 24.37], [-0.911, 6.45, 23.79], [-0.794, 3.841, 23.067]]}, "structure_relaxed_in_r2scan": {"lattice_angstrom": [[0.0, 5.327, 0.0], [-4.614, -2.664, 0.0], [1.512, 3.335, 39.244]], "species": ["Y", "Ir", "Si", "Y", "Ir", "Ir", "Y", "Si", "Si", "C", "C", "C", "Si", "Si", "Si", "C", "C", "C", "Si", "Si", "Si", "C", "C", "C", "Si", "Si", "Si", "C", "C", "C", "Si", "Si", "Si", "C", "C", "C", "Si", "Si", "Si", "C", "C", "C", "Si", "Si", "Si", "C", "C", "C", "Si", "Si", "Si", "C", "C", "C", "Si", "Si", "Si", "Ir", "Ir", "Y", "Ir", "Ir", "Ir", "Y", "Ir", "Y", "Ir", "Ir", "Ir", "Y", "Ir", "Y", "Ir", "Ir", "Ir"], "cartesian_positions_angstrom": [[-4.575, -0.745, -15.642], [-2.495, 0.925, -13.61], [-3.726, 2.924, -13.152], [-0.823, 3.12, -12.709], [-3.081, -0.811, -11.466], [-0.842, 0.462, -11.392], [-3.126, 1.844, -10.267], [-1.472, 4.275, -9.727], [-0.105, 1.978, -9.749], [-1.542, 4.44, -7.865], [-4.615, -0.88, -7.878], [-3.084, 1.78, -7.848], [-1.568, 0.908, -7.266], [-3.084, 3.526, -7.256], [-4.589, 0.906, -7.238], [-1.535, 0.886, -5.352], [-3.08, -1.767, -5.347], [-4.621, 0.886, -5.338], [-4.617, -0.888, -4.732], [-1.541, 4.442, -4.733], [-3.076, 1.778, -4.739], [-4.614, -0.888, -2.836], [-1.538, 4.44, -2.836], [-3.076, 1.776, -2.836], [-3.076, 0.0, -2.205], [0.0, 0.0, -2.205], [-1.538, 2.664, -2.205], [-3.076, 0.0, -0.312], [0.0, 0.0, -0.312], [-1.538, 2.664, -0.312], [-4.614, -0.888, 0.312], [-1.538, 4.44, 0.312], [-3.076, 1.776, 0.312], [-4.614, -0.888, 2.199], [-1.538, 4.44, 2.199], [-3.076, 1.776, 2.199], [-1.538, 0.888, 2.83], [-3.076, -1.776, 2.83], [-4.614, 0.888, 2.83], [-1.539, 0.891, 4.735], [-3.074, -1.774, 4.734], [-4.614, 0.888, 4.734], [-4.612, -0.89, 5.349], [-1.536, 4.444, 5.349], [-3.079, 1.778, 5.349], [-3.081, 1.78, 7.25], [-1.535, 4.446, 7.251], [-4.612, -0.89, 7.251], [-3.076, 0.004, 7.86], [-1.538, 2.666, 7.855], [-4.614, 2.667, 7.897], [-1.538, 2.668, 9.718], [-3.076, 0.006, 9.74], [-4.614, 2.669, 9.836], [-1.553, 4.433, 10.396], [-3.059, 1.772, 10.402], [-4.616, -0.863, 10.402], [-1.547, 2.675, 12.026], [-3.078, -0.012, 12.062], [-4.611, 2.673, 12.784], [-2.313, 3.985, 14.387], [-0.016, 2.703, 14.417], [-2.263, 1.348, 14.416], [-4.606, 2.66, 16.053], [-3.074, 0.004, 16.552], [-1.523, 2.652, 17.135], [-1.534, -0.033, 18.749], [-3.828, -1.382, 18.708], [-3.831, 1.303, 18.793], [-1.54, 2.585, 20.337], [-4.676, 2.632, 20.96], [-3.146, -0.11, 21.404], [-3.358, 5.27, 24.27], [-0.867, 6.375, 23.438], [-0.723, 3.767, 22.981]]}}], "notes_on_the_results": {"notes": ["in its cell the two crystals have mixed, so the interface isn't abrupt: the barrier there is that of the mixed layer found, and not of the contact's own crystal and face, and the interface energy includes the heat of that reaction, as far as this thin cell and short search let it go", "the search could add or remove atoms at the chemical potentials given, as if from a reservoir, and the interface energy includes what that gained; had the two crystals been their only source, with pure elements left over, the same cells would give 2.16 J/m², or less if those elements reacted in turn"]}, "run_times": ["structure search with the learned potential PET-MAD (75 atoms): 656 s on 16 vCPUs (AMD EPYC).", "r²SCAN relaxation in our DFT code (75 atoms): 133 s on 16 vCPUs (AMD EPYC).", "r²SCAN single point in our DFT code (75 atoms): 164 s on 16 vCPUs (AMD EPYC)."]}